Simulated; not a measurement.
{"formula": "KTlS", "space_group": "P2_1/m", "property": "spin–orbit splittings at the band edges", "method": {"name": "r²SCAN with spin–orbit coupling", "program": "dft", "known_error": "In our tests on 11 semiconductors with no atom heavier than tellurium, r²SCAN's split-off energies were typically 5% under the measured ones (in Carrier and Wei, arXiv:cond-mat/0403409), while its gaps are usually too narrow, and its spin splittings have had only one test against measurement (Sakano et al., arXiv:1205.3005)."}, "notes": ["The bands, and so the gap, were made self-consistent with spin–orbit coupling, with no atom moved.", "The crystal has an inversion, which with time reversal keeps every level twofold, so no band's spins are split.", "Coordinates of k are in the reciprocal axes of the conventional cell.", "The remaining notes are on the crystal's structure and ground state.", "The gap in r²SCAN+rVV10 is typically 20 to 30% too narrow, by our tests.", "With spin–orbit coupling a gap in r²SCAN+rVV10 is usually too narrow, so it needn't be nearer the real one than the gap without."], "values": {"r²SCAN_gap_without_the_coupling_eV": 1.89, "r²SCAN_gap_with_the_coupling_eV": 1.76, "valence_top_at": "near k = (0, 0.21, 0.5)", "conduction_bottom_at": "zone-boundary point k = (0.5, 0, −0.5)", "valence_spin_splitting_meV": 0, "valence_spin_splitting_coefficient_α_eV_Å": 0, "conduction_spin_splitting_meV": 0, "conduction_spin_splitting_coefficient_α_eV_Å": 0}, "structure": {"cell": {"a": 6.059, "b": 4.469, "c": 7.441, "beta": 114.06}, "sites": [["K", "2e", 0.2156, 0.25, 0.4118], ["Tl", "2e", 0.2165, 0.25, 0.9252], ["S", "2e", 0.6406, 0.25, 0.2654]], "relaxed_in": "r²SCAN+rVV10", "starting_structure": "a calculated one from the Alexandria database"}, "ground_state": {"method": "r²SCAN+rVV10", "program": "dft", "energy_above_hull_meV_per_atom": 0, "magnetic_order": "none"}, "notes_on_the_results": {"notes": ["Without the coupling, neither edge is a threefold level that lies clear of the other bands, so no split-off energy is given."]}, "run_times": {"this_property": ["r²SCAN single point, 2 runs (6 atoms): 4 s (48 k-points) and 6 s (210 k-points) on 4 vCPUs.", "r²SCAN single point with band energies, 2 runs (6 atoms, 48 k-points): 4 s (bands at 37 k-points) and 14 s (bands at 122 k-points) on 4 vCPUs (AMD EPYC).", "r²SCAN single point with band energies (6 atoms, 48 k-points, bands at 61 k-points): 3 s on 16 vCPUs (AMD EPYC).", "r²SCAN+SOC single point with band energies (6 atoms, 48 k-points, with a search for the band edges over many further k-points): 8 s on 16 vCPUs (AMD EPYC).", "Together these used 4.8 vCPU-minutes."]}}